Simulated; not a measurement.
{"formula": "MoAlSi", "space_group": "Fdd2", "property": "Bader charges", "method": {"name": "r²SCAN, with Bader's analysis of the density", "program": "our DFT code", "known_error": "In our tests on over 100 crystals, our DFT code's and VASP's mean charges of an element differed by 0.01 e in the median, and by about 0.3 e at most, in perchlorates, where our DFT code's match a calculation with all the electrons."}, "notes": ["A Bader charge is not an oxidation state: in a salt it's usually smaller, and in an alloy it also counts how the atoms share the space.", "Our own script averages the atoms' charges, and gives any maximum of the density on a bond between two like atoms of a non-metal or metalloid to those atoms.", "Electrons between the atoms, as in an electride, count as an atom's unless the density has a maximum there."], "caution": "The crystal's structure or ground state is in some doubt; see the notes after the results.", "values": {"mean_charges_e": {"Mo": -0.74, "Al": 1.72, "Si": -0.97}, "mean_basin_volumes_Å3": {"Mo": 19.0, "Al": 6.5, "Si": 17.1}}, "structure": {"cell": {"a": 4.744, "b": 8.73, "c": 8.219}, "sites": [["Mo", "8a", 0, 0, 0], ["Al", "8a", 0, 0, 0.3395], ["Si", "8a", 0, 0, 0.6645]], "relaxed_in": "r²SCAN", "starting_structure": "a calculated one from the Alexandria database"}, "ground_state": {"method": "r²SCAN", "program": "our DFT code", "energy_above_hull_meV_per_atom": 29, "magnetic_order": "none"}, "notes_on_the_results": {"notes": ["The remaining notes are on the crystal's structure and ground state.", "Another structure of this formula, one from the Materials Project in space group P3_212, lies 12 meV per atom below the crystal."]}, "run_times": {"this_property": ["Our DFT code, r²SCAN single point with Bader charges (6 atoms, 1,215 k-points): 29 s on 4 vCPUs (AMD EPYC)."]}}